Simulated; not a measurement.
{"title": "Selective deposition: the packing of a layer of SiMe(NMe₂)₃ [tris(dimethylamino)(methyl)silane] on bare W(110)", "series": [{"series": "Selective deposition: a layer of SiMe(NMe₂)₃ [tris(dimethylamino)(methyl)silane] on each surface", "what_changes": "the surface"}, {"series": "Selective deposition: a layer of each inhibitor on bare W(110)", "what_changes": "the inhibitor"}], "layer": "a layer of SiC₅H₁₅N₂ and C₂H₆N from SiMe(NMe₂)₃, held by Si–W and N–W bonds", "equation": "SiMe(NMe₂)₃ → SiC₅H₁₅N₂* + C₂H₆N*", "notation": "A star marks what is bound to the surface. The bonds to the face that are named or listed are only those of each molecule's largest fragment.", "method": {"slab": "The slab was cut from the bulk crystal, with 4 atomic layers. The lowest 2 are held at the bulk's places. Its pattern was then repeated in a wider cell. For this record DFT relaxed all but the 42 held atoms of the slab's 84 (W₈₄), in a periodic cell of 12.94 by 12.94 Å at 118° (1.48 nm²) that is 25 Å high.", "dft": "Plane-wave PAW DFT, with a cutoff of 510 eV (around which the plane waves fade out), a 2×2 mesh of k-points shifted from Γ by 0.5 and 0.5 of a step, Gaussian smearing of 0.2 eV and a dipole correction. Each gas is one molecule in a box, at the same cutoff. Structures were converged on r²SCAN+rVV10's own forces, nearly always to 0.04 eV/Å, and to 0.1 unless a doubt says otherwise, by our optimiser, in which a learned potential only chooses the next point. Each energy is then a single point with a search for lower electronic states, magnetic ones included. The values in optB88-vdW, rev-vdW-DF2 and RPBE are such single points on r²SCAN+rVV10's structures, and not those methods' own minima or saddles. RPBE has no dispersion term, so can put a state that dispersion binds, as it does a large adsorbed molecule, far too high.", "form": "Its form is the product of a first reaction on the clean face: scission of its Si–NMe₂ bond. Our rule on r²SCAN+rVV10's rates picked it as the likeliest to last, of the forms that were calculated.", "search": "Molecules were added one at a time, from 309 starts in all, which the potential PET-MAD (PET-MAD-S 1.6, learned from r²SCAN without spin), with D3(BJ) added, relaxed and ranked. The molecules could change their sites, and evenly spaced starts were tried too. The best were also annealed from 450 K with a second learned potential. At each listed coverage DFT took a few steps from the best few of each search, and relaxed the lowest. A lower packing may exist."}, "known_errors": ["This method's transition states missed our check against measurements: r²SCAN+rVV10 put 18 of 19, mostly of small molecules on silicon and metals, lower against the gas than experiments do, and was off by 0.38 eV on average (76% of their mean size, or 3.7 decades in a rate at 250 °C), and rev-vdW-DF2 by 0.30 eV (59%). A second check judged r²SCAN+rVV10's mean errors by pass marks that we fixed beforehand. Its measurements are mostly of small molecules, and its desorptions mostly of weakly bound ones, near 200 K. The 55 free-energy barriers to desorption from metals were 22% off, mostly too high, which passes, but is no better than guessing one value for all (rev-vdW-DF2 was 30% off, mostly too low, and misses). Without Au and Ag r²SCAN+rVV10's error is 32%, which would miss. The 31 on bare oxides and graphite were 18% off, which passes (rev-vdW-DF2 was 29% off, and misses). The 20 prefactors of desorption were 1.5 decades off, mostly too high, which only just passes, but is no better than guessing one value for all. The 16 free-energy barriers to a first reaction on metals were 26% off, mostly too low, which misses (rev-vdW-DF2 was 26% off, mostly too low, and misses). The 14 free-energy barriers to a layer's decomposition on metals were 51% off, mostly too high, which misses, and is no better than guessing one value for all (rev-vdW-DF2 was 50% off, and misses). The worst was four times too high, in a perfect layer that left its fragments no free site, and 3 more layers gave no value. The 10 chances that a precursor reacts at a collision were 4.2 decades off, too high in 8, which misses, and is no better than guessing one value for all (rev-vdW-DF2 was 4.0 decades off, too high in 8, and misses). About half of those references are our estimates from the dose that saturates a face, whereas the calculation is for its best site. The 12 chances that H₂ or CH₄ reacts at a collision with a metal were 1.6 decades off, too high in 12, which passes (rev-vdW-DF2 was 1.0 decades off, too high in 10, and passes). The 43 full layers' densities were 27% off, which misses. On metals the outcome was right for 42 of 43 molecules that react on heating, and 18 of 27 that leave whole, which misses. Another 5 of its slowest cases hadn't ended. No rate was checked for a precursor of Mo, Ru or Hf, on a native oxide, or for any precursor on a layer.", "Of 30 random early layers that were searched again, twice as hard and from another seed, 28 (nine on conductors) were compared in r²SCAN+rVV10, as the other two had since been given another form. The full layer's count changed in 10 (36%), by one molecule in seven and by two in three, so its density is rough. At the same coverage the mean energy of adding moved by 0.05 eV on average (4% of its mean size), either way. The first molecule's moved by over 0.1 eV in five, and by 0.69 eV (32%) at most.", "Every molecule takes one form, that of the first on the clean face, and counts only if it lies about as close to the face as that. Later reactions, such as further bonds to the face or cross-links, are left out, as are the barriers to adding each molecule. The cell holds a whole number of molecules, so the density comes in steps of 0.67 per nm². A real layer has disorder and gaps that so small a cell can't show.", "Energies are electronic ones, extrapolated to no smearing, with no zero-point, thermal or entropy terms and no spin–orbit coupling. They hold for this slab and coverage, and the slab's size wasn't varied for this case.", "These are calculated steps on ideal slabs, and no forecast of whether or where a film grows, even where the methods agree. A rule that we built on such steps called 22 of 50 published cases of selective deposition rightly (44%), where always saying “no selectivity” gets 25."], "coverages": {"about": "An energy of adding is the equation's, for each molecule that was added since the row before, and is negative where that is favourable. Heights are those of each molecule's top atom above the clean face's four highest heavy atoms. The hidden share and the widest opening (a circle's diameter) are of the molecules' van der Waals spheres, seen from straight above. The spacing is the mean distance to the nearest molecule's foot. Charges are Bader's, for each molecule's largest fragment. All but the energies are r²SCAN+rVV10's.", "in_order": [{"molecules": 0, "per_nm2": 0.0, "dipole_e_Å": 0.07, "work_function_eV": 4.96}, {"molecules": 1, "per_nm2": 0.7, "energy_of_adding_eV": {"r²SCAN+rVV10": -3.89, "rev-vdW-DF2": -3.51, "optB88-vdW": -3.45, "RPBE": -0.94}, "bonds_to_the_face": {"Si–W": {"for_each_molecule": 1.0, "mean_Å": 2.52}, "N–W": {"for_each_molecule": 2.0, "mean_Å": 2.3}}, "heights_Å": [4.7], "spacing_Å": 12.9, "hidden_share": 0.49, "widest_opening_Å": 6.8, "charge_e": -0.35, "dipole_e_Å": 1.28, "work_function_eV": 3.48}, {"molecules": 2, "per_nm2": 1.3, "is": "the full layer", "bonds_to_the_face": {"Si–W": {"for_each_molecule": 1.5, "mean_Å": 2.61}, "N–W": {"for_each_molecule": 2.0, "mean_Å": 2.32}}, "heights_Å": [4.7, 4.7], "spacing_Å": 6.8, "hidden_share": 0.91, "widest_opening_Å": 1.6, "charge_e": -0.47, "dipole_e_Å": 1.83, "work_function_eV": 2.82}, {"molecules": 3, "per_nm2": 2.0, "is": "one more than the full layer", "bonds_to_the_face": {"Si–W": {"for_each_molecule": 1.3, "mean_Å": 2.69}, "C–W": {"for_each_molecule": 0.7, "mean_Å": 2.59}, "N–W": {"for_each_molecule": 0.7, "mean_Å": 2.32}}, "heights_Å": [5.9, 5.9, 6.1], "spacing_Å": 5.5, "hidden_share": 1.0, "widest_opening_Å": 0.3, "charge_e": -0.43, "dipole_e_Å": 1.76, "work_function_eV": 2.92}]}, "full_layer": {"criterion": "By our own criterion the layer is full once further molecules would each gain over 1.7 eV less than the first, on average. That is, roughly and within bounds of our own, how much more weakly a molecule could bind and still be taken up and stay at 200 °C.", "molecules": 2, "per_nm2": 1.3, "count_by_each_method_among_the_listed_coverages": {"r²SCAN+rVV10": 2, "rev-vdW-DF2": 2, "optB88-vdW": 2, "RPBE": 1}}, "values": [{"quantity": "the energy of adding the first molecule", "eV": {"r²SCAN+rVV10": -3.89, "rev-vdW-DF2": -3.51, "optB88-vdW": -3.45, "RPBE": -0.94}, "agreement": "The slab's 3 methods with dispersion agree on the sign, and span 0.44 eV, or 11% of r²SCAN+rVV10's value. RPBE, without dispersion, has the same sign as r²SCAN+rVV10."}, {"quantity": "the mean energy of adding a molecule, up to the full layer", "eV": {"r²SCAN+rVV10": -3.28, "rev-vdW-DF2": -2.88, "optB88-vdW": -2.87, "RPBE": 0.11}, "agreement": "The slab's 3 methods with dispersion agree on the sign, and span 0.41 eV, or 12% of r²SCAN+rVV10's value. RPBE, without dispersion, has the opposite sign to r²SCAN+rVV10."}], "notes": ["On a 3×3 mesh of k-points, r²SCAN+rVV10 moves the first molecule's energy by -0.07 eV (2%).", "On a 3×3 mesh of k-points, r²SCAN+rVV10 moves the full layer's mean energy by -0.02 eV (1%)."], "structure": {"about": "The full layer as r²SCAN+rVV10 relaxed it, in Å, without the hydrogens on carbon. The vacuum lies along +z.", "cell_in_the_plane": [[12.94, 0.0], [-5.99, 11.47]], "molecules": ["Si -1.02 4.38 14.89; C -0.50 5.22 16.52; C 0.99 2.72 15.77; N -0.32 2.68 15.10; C -1.05 1.58 15.76; C -3.31 5.65 15.67; N -2.86 4.37 15.07; C -3.64 3.33 15.75; C 6.10 9.39 15.44; N 6.06 8.23 14.53; C 6.49 7.12 15.38", "Si 0.94 10.93 14.89; C 1.40 11.92 16.44; C 3.11 9.57 15.76; N 1.79 9.34 15.15; C 1.17 8.27 15.95; C -1.50 11.84 15.77; N -0.88 10.69 15.08; C -1.56 9.51 15.63; C 3.05 5.65 15.21; N 3.62 4.54 14.45; C 4.31 3.70 15.43"], "atoms_of_the_face_that_they_are_bonded_to": "W 2.39 3.78 12.71; W -0.82 10.90 12.78; W 4.81 4.97 12.66; W 4.69 7.70 12.73; W 1.92 9.27 12.79; W 7.69 0.54 12.70; W 10.02 4.36 12.77; W 7.14 8.73 12.71; W -0.16 2.72 12.80; W -0.38 5.45 12.68"}, "run_times": ["search for a layer's packing with the learned potential PET-MAD and D3(BJ), 3 runs (116 to 180 atoms): 218 to 858 s each on 32 vCPUs (AMD EPYC).", "r²SCAN+rVV10 relaxation, with the learned potential PET-MAD choosing the steps, 3 runs (84 to 116 atoms): 91 to 385 s each on 16 vCPUs (AMD EPYC, Intel Xeon).", "r²SCAN+rVV10 single point, with a search for lower electronic states, 8 runs (84 to 180 atoms): 687 to 2,690 s each on 16 vCPUs (AMD EPYC, Intel Xeon).", "anneals by molecular dynamics, and relaxations with a learned potential, and not DFT, 3 runs (116 to 180 atoms): 130 to 133 s each on one shared H100.", "r²SCAN+rVV10 start of a relaxation, with the learned potential PET-MAD choosing the steps, 15 runs (116 to 180 atoms): 127 to 935 s each on 16 vCPUs (AMD EPYC, Intel Xeon).", "r²SCAN+rVV10 relaxation of a molecule in the DFT code, with the learned potential PET-MAD choosing the steps (32 atoms): 93 s on 16 vCPUs (Intel Xeon).", "r²SCAN+rVV10 single point of a molecule in the DFT code, with a search for lower electronic states (32 atoms): 83 s on 16 vCPUs (Intel Xeon).", "search for a layer's weakest molecule with the learned potential PET-MAD and D3(BJ) (148 atoms): 48 s on 16 vCPUs (AMD EPYC).", "rev-vdW-DF2 single point, with a search for lower electronic states, 5 runs (84 to 180 atoms): 492 to 1,400 s each on 16 vCPUs (AMD EPYC, Intel Xeon).", "optB88-vdW single point, with a search for lower electronic states, 5 runs (84 to 180 atoms): 441 to 1,863 s each on 16 vCPUs (Intel Xeon).", "RPBE single point, with a search for lower electronic states, 5 runs (84 to 180 atoms): 415 to 1,673 s each on 16 vCPUs (AMD EPYC, Intel Xeon).", "rev-vdW-DF2 single point of a molecule in the DFT code, with a search for lower electronic states (32 atoms): 61 s on 16 vCPUs (Intel Xeon).", "optB88-vdW single point of a molecule in the DFT code, with a search for lower electronic states (32 atoms): 26 s on 16 vCPUs (AMD EPYC).", "RPBE single point of a molecule in the DFT code, with a search for lower electronic states (32 atoms): 35 s on 16 vCPUs (Intel Xeon).", "r²SCAN+rVV10 single point, with a search for lower electronic states (148 atoms): 1,932 s on 32 vCPUs (Intel Xeon)."]}